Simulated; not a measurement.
{"formula": "C7H3ClN4", "space_group": "P2_1/c", "property": "band gap", "method": {"name": "HSE06, without phonons or spin–orbit coupling, but for the values that name the coupling", "program": "dft", "known_error": ""}, "notes": ["Coordinates of k are in the reciprocal axes of the conventional cell."], "structure": {"cell": {"a": 5.707, "b": 7.856, "c": 16.675, "beta": 106.06}, "sites": [["C", "4e", 0.0489, 0.224, 0.4868], ["C", "4e", 0.0576, 0.7242, 0.3761], ["C", "4e", 0.087, 0.2078, 0.5741], ["C", "4e", 0.1264, 0.6748, 0.5689], ["C", "4e", 0.1912, 0.169, 0.745], ["C", "4e", 0.2078, 0.1405, 0.4491], ["C", "4e", 0.337, 0.0949, 0.7022], ["H", "4e", 0.2312, 0.1572, 0.8118], ["H", "4e", 0.3991, 0.0577, 0.5903], ["H", "4e", 0.4983, 0.0212, 0.7309], ["N", "4e", 0.0081, 0.742, 0.2958], ["N", "4e", 0.2561, 0.5958, 0.6218], ["N", "4e", 0.2804, 0.1154, 0.6189], ["N", "4e", 0.3375, 0.0687, 0.418], ["Cl", "4e", 0.3201, 0.614, 0.4242]], "relaxed_in": "r²SCAN+rVV10", "starting_structure": "a measured one from the Crystallography Open Database"}, "values": {"band_gap_eV": 2.72, "gap_type": "direct", "valence_top_at": "zone-boundary point k = (0.5, 0, 0)", "conduction_bottom_at": "zone-boundary point k = (0.5, 0, 0)", "least_direct_gap_eV": 2.72, "band_gap_with_spin_orbit_eV": 2.72}, "ground_state": {"method": "r²SCAN+rVV10", "program": "dft", "energy_above_hull_meV_per_atom": 394, "band_gap_eV": 2.06, "magnetic_order": "none"}, "notes_on_the_results": {"notes": ["The conduction bands are as low at a point near k = (0.29, 0, −0.74), to within 0.01 eV.", "Spin–orbit coupling doesn't change the gap in r²SCAN on this structure, and so is taken not to change HSE06's.", "The remaining notes are on the crystal's structure and ground state.", "Its volume ends 5% smaller than in the measured structure from which it began. The calculation leaves out thermal and zero-point expansion."]}, "run_times": {"this_property": ["HSE06 single point with band energies (60 atoms, 18 k-points, bands at 8 k-points): 74 s on 32 vCPUs (Intel Xeon).", "r²SCAN single point, 2 runs (60 atoms): 10 s (12 k-points) and 12 s (60 k-points) on 16 vCPUs.", "r²SCAN single point with band energies, 4 runs (60 atoms, 12 k-points): from 8 s (bands at 17 k-points) to 28 s (bands at 57 k-points) on 16 vCPUs, summing to 69 s.", "r²SCAN+SOC single point with band energies (60 atoms, 12 k-points, with a search for the band edges over many further k-points): 32 s on 16 vCPUs (Intel Xeon).", "Together these used 72 vCPU-minutes.", "Of these, the runs added for a study of the band edges with spin–orbit coupling (methods run: r²SCAN, r²SCAN+SOC) used 33 vCPU-minutes.", "A calculation may also rest on runs that weren't added for it."]}}